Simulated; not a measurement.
{"formula": "C22H18CoN2O10", "space_group": "P-1", "property": "orbital make-up of the electronic states", "method": {"name": "r²SCAN+rVV10, with Löwdin's projections of the states", "program": "our DFT code", "known_error": "In our tests on 61 crystals, our DFT code and VASP agreed within 0.05 eV on a centre and 1 point on a share nine times in ten, but another choice of orbitals often changes a share by 10 to 60% of itself, and typically moves a centre by 0.1 eV, or by 0.3 for an early metal's d and 0.7 for a metal's p."}, "notes": ["Our DFT code projects the states on free atoms' orbitals, made orthogonal by Löwdin's method, and our own script averages over energy, so counts and shares are approximate.", "A shell's centre is the mean energy of the middle 80% of its filled states, over all its element's atoms, and its marks are the means around their 10% and 90% points. Its count includes its share of the bonds, so a formally empty shell has one too.", "Energies are from the valence-band top, and states are counted down to −12 eV. A shell may have gaps between its marks, so its centre is a mean and needn't be a level. Weight in a distant band can pull a mark far out, and the centre too.", "The shares of the highest filled and the lowest empty state are means over any states that are degenerate with them. Those within 0.3 eV can differ, since a flatter band nearby can outweigh that state.", "The rest of the states lies in shells that aren't named, such as most elements' outer s, or in no orbital, as between the atoms. Most metals' empty p shells aren't projected on, so their neighbours' counts and shares take in part of that weight.", "The remaining notes are on the crystal's structure and ground state.", "Without a U, the gap in r²SCAN+rVV10 of a compound with moments on an open d shell can be several times too narrow.", "r²SCAN+rVV10 can choose the wrong magnetic order, or give one to a crystal that really has none."], "caution": "Some of these results are doubtful; see the notes after them.", "values": {"filled_shells": {"N 2p": {"electrons_per_atom": 3.6, "centre_eV": -5.31, "lower_mark_eV": -10.5, "upper_mark_eV": -2.2}, "H 1s": {"electrons_per_atom": 0.6, "centre_eV": -7.16, "lower_mark_eV": -10.8, "upper_mark_eV": -4.1}, "Co 3d": {"electrons_per_atom": 7.2, "centre_eV": -1.82, "lower_mark_eV": -5.0, "upper_mark_eV": -0.1}, "C 2p": {"electrons_per_atom": 2.5, "centre_eV": -5.86, "lower_mark_eV": -10.0, "upper_mark_eV": -2.1}, "O 2p": {"electrons_per_atom": 4.7, "centre_eV": -4.95, "lower_mark_eV": -8.9, "upper_mark_eV": -2.1}}, "shares_within_0.3_eV_of_the_valence_band_top_percent": {"Co 3d": 90, "C 2p": 5, "O 2p": 3, "the rest": 1}, "shares_within_0.3_eV_of_the_conduction_band_bottom_percent": {"C 2p": 68, "N 2p": 11, "Co 3d": 9, "O 2p": 8, "the rest": 3}, "shares_of_the_highest_filled_state_percent": {"Co 3d": 88, "C 2p": 7, "O 2p": 4, "N 2p": 1, "the rest": 1}, "shares_of_the_lowest_empty_state_percent": {"C 2p": 76, "N 2p": 13, "O 2p": 8, "the rest": 3}, "other_spins_edge_below_the_valence_band_top_eV": 0.37, "other_spins_edge_above_the_conduction_band_bottom_eV": 0.01, "top_and_bottom_have_opposite_spins": true}, "structure": {"cell": {"a": 6.819, "b": 8.277, "c": 8.916, "alpha": 104.71, "beta": 90.8, "gamma": 103.54}, "sites": [["N", "2i", 0.028, 0.8465, 0.153], ["H", "2i", 0.0715, 0.6732, 0.6242], ["H", "2i", 0.1131, 0.388, 0.9968], ["H", "2i", 0.1232, 0.554, 0.8029], ["H", "2i", 0.156, 0.0665, 0.3231], ["H", "2i", 0.1765, 0.9205, 0.5302], ["H", "2i", 0.3138, 0.863, 0.8867], ["H", "2i", 0.3081, 0.0237, 0.8248], ["H", "2i", 0.4292, 0.1843, 0.4366], ["H", "2i", 0.4458, 0.6626, 0.049], ["Co", "1a", 0, 0, 0], ["C", "2i", 0.0265, 0.5856, 0.509], ["C", "2i", 0.0278, 0.6683, 0.3836], ["C", "2i", 0.0489, 0.325, 0.8789], ["C", "2i", 0.0531, 0.417, 0.7693], ["C", "2i", 0.1038, 0.9282, 0.2992], ["C", "2i", 0.1099, 0.8459, 0.4152], ["C", "2i", 0.3863, 0.2872, 0.1799], ["C", "2i", 0.4491, 0.4028, 0.343], ["C", "2i", 0.4576, 0.3232, 0.4619], ["C", "2i", 0.4948, 0.5835, 0.383], ["C", "2i", 0.4965, 0.315, 0.7335], ["O", "2i", 0.2006, 0.2219, 0.1497], ["O", "2i", 0.2236, 0.9305, 0.8614], ["O", "2i", 0.4185, 0.5933, 0.1287], ["O", "2i", 0.4139, 0.1608, 0.7023], ["O", "2i", 0.4762, 0.7415, 0.9096]], "relaxed_in": "r²SCAN+rVV10", "starting_structure": "a measured one from the Crystallography Open Database"}, "ground_state": {"method": "r²SCAN+rVV10", "program": "our DFT code", "energy_above_hull_meV_per_atom": 185, "magnetic_order": "ferromagnetic", "kind_of_order_is_decided_in_this_method": false}, "notes_on_the_results": {"notes": ["What a shell has below the lowest energy that is counted, as in the 2s bands of N, O and F, is left out, so its count can be short. That limit may run through a band here, so the marks and centres of N 2p and H 1s may depend on it.", "The remaining notes are on the crystal's structure and ground state.", "The magnetic order is undecided, since the lowest states are too close to rank with confidence."]}, "run_times": {"this_property": ["Our DFT code, r²SCAN+rVV10 single point with density of states (53 atoms, 48 k-points, 441-point k-mesh for the density of states, spin-polarised): 5.6 min on 16 vCPUs (AMD EPYC)."]}}